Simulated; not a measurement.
{"formula": "ZnAlAsSe", "space_group": "R3m", "property": "piezoelectric response", "method": {"name": "r²SCAN, from the Berry phases and stresses of strained cells, the Born charges and the vibrations at Γ, at 0 K", "program": "dft", "known_error": "In our tests of r²SCAN on three crystals like wurtzite, d₃₃ was 2 to 20% from the measured one, and a soft crystal's coefficients, or those whose electrons' and atoms' parts largely cancel, can be much further off."}, "notes": ["The coefficients are the independent ones of one domain, in Voigt's notation, with x along a and y in the plane of a and b. e is for a held strain, and d for a free crystal.", "The remaining notes are on the crystal's structure and ground state.", "The gap in r²SCAN is typically 20 to 30% too narrow, by our tests."], "caution": "Some of these results are doubtful; see the notes after them.", "structure": {"cell": {"a": 4.011, "c": 19.63}, "sites": [["Zn", "3a", 0, 0, 0], ["Al", "3a", 0, 0, 0.496], ["As", "3a", 0, 0, 0.1234], ["Se", "3a", 0, 0, 0.6205]], "relaxed_in": "r²SCAN", "starting_structure": "a calculated one, made by putting other elements into a structure from the Materials Project or the Crystallography Open Database and relaxing it with the learned potential PET-OMat"}, "values": {"largest_longitudinal_e_C_per_m2": 0.12, "largest_longitudinal_d_pC_per_N": 1.0, "largest_shear_d_pC_per_N": 1.5, "size_of_hydrostatic_d_pC_per_N": 1.3, "largest_longitudinal_g_mV_m_per_N": 10.9, "largest_thickness_coupling_k2_percent": 0.1, "largest_shear_thickness_coupling_k2_percent": 0.1, "largest_clamped_film_e31f_C_per_m2": 0.07, "largest_harvesting_figure_GPa": 0.1, "e_C_per_m2": {"e15": 0.05, "e22": 0.05, "e31": 0.09, "e33": 0.07}, "d_pC_per_N": {"d15": 1.3, "d22": 0.4, "d31": 0.5, "d33": 0.3}, "elastic_constants_GPa": {"C11": 128, "C12": 44.7, "C13": 36.9, "C33": 138, "C44": 32.8, "C14": -11.8}}, "ground_state": {"method": "r²SCAN", "program": "dft", "energy_above_hull_meV_per_atom": 1, "magnetic_order": "none"}, "notes_on_the_results": {"notes": ["The longitudinal e is largest in size along (x, y, z) = (0.00, 0.81, 0.59), at +0.12 C/m². Of that, +0.61 comes from the electrons with the atoms held, and −0.49 from the atoms' shifts, to which the vibration at 366 cm⁻¹ (74% Al and 26% As, by kinetic energy) gives −0.31.", "A plate's most nearly longitudinal thickness vibration has a coupling k² of up to 0.1%, with the plate's normal along (x, y, z) = (0.00, 0.78, 0.63). Along it, the static permittivity with the cell held is 10.0, and the stiffness against stretching is 131 GPa. A shear thickness vibration's k² is up to 0.1%, with the normal along a.", "In a film that its substrate holds in the plane, the transverse coefficient e₃₁,f, which is the charge on its faces for a stretch in the plane, is up to 0.07 C/m² in size, with the film's normal along c. The harvesting figure e₃₁,f²/ε is up to 0.1 GPa, with the normal along c, where the film's relative permittivity is 10.0.", "In size, the largest longitudinal d is 1.0 pC/N, along (x, y, z) = (0.00, 0.85, 0.53). The largest voltage coefficient g of a plate with electrodes on its faces, which is d over the free crystal's permittivity, both along its normal, is 10.9 mV m/N, along (x, y, z) = (0.00, 0.85, 0.53). The largest shear coefficient of any cut is 1.5 pC/N in size, with the field along a, and the shear in a plane that contains the field. The hydrostatic coefficient, which is the polarisation that an equal pressure on all sides gives, is 1.3 pC/N in size. For a field along the polar axis, in whichever sense gives the larger result, the least of the three principal strain coefficients is 0.3 pC/N. That is no further from zero than its error of 0.8 pC/N, so its sign isn't settled.", "The electrons' and the atoms' parts largely cancel, so e and the figures that follow from it are rough."]}, "run_times": {"this_property": ["r²SCAN DFPT Γ-point phonons, permittivity and Born charges with their ground state (4 atoms, 196 k-points, 256-point k-mesh for the field's response in a reduced basis): 4.5 min on 4 vCPUs (Intel Xeon).", "r²SCAN single point with Berry-phase polarisation, 5 runs (4 atoms, 8×8×8 k-mesh): 22 to 39 s each on 4 vCPUs (Intel Xeon), summing to 2.9 min.", "Together these used 29 vCPU-minutes."]}}